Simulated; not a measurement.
{"formula": "ZrW2Mn9", "space_group": "R-3m", "property": "magnetic ground state among collinear orders", "method": {"name": "r²SCAN", "program": "dft", "known_error": "On metals of V to Ni other than oxides and halides in our tests, it told rightly whether a magnet has a net moment or is an antiferromagnet in 82 of 96, made strong magnets' net moments 14% too large on average, and gave moments to 13 of 22 that have no magnetic order. Its competing phases and elements may have used any of our builds. Put on one zero, their energies agreed within 0.13 meV per atom in nine of ten, but about one magnetic run in fifty ended in another state."}, "notes": ["The moments are spins alone, and a site's is that within a sphere whose radius is about 0.4 of its atom's shortest bond.", "A label such as Mn1 counts that element's sites, in the structure's order.", "The values with spin–orbit coupling rest on a further run, with no atom moved and the spins started along c. All the others leave it out.", "Plain r²SCAN's moments in the antiferromagnetic metals that we tested were about right where the measured ones are large, but 1 to 2 μB too high where those are about 2 μB or less. Plain r²SCAN also gives moments, small or large, to many metals that have no magnetic order.", "r²SCAN's large moments on Mn made several metals' volumes over 5% too large in our tests."], "caution": "Some of these results are doubtful; see the notes after them.", "values": {"magnetic_order": "antiferromagnetic", "kind_of_order_is_decided_in_this_method": true, "net_moment_μB_per_formula_unit": 0.0, "site_moments_μB": {"W": [0.07, -0.07], "Mn1": [2.08, -2.08], "Mn2": [3.11, -3.11], "Mn3": [2.87, -2.87, 2.53, -2.53]}, "with_spin_orbit": {"sizes_of_spin_moments_μB": {"Mn": {"from": 2.14, "to": 3.11}}}, "without_it_on_the_same_k_points": {"sizes_of_spin_moments_μB": {"Mn": {"from": 2.11, "to": 3.11}}}, "list_of_orders": [{"order": "the ground state's order (spins opposed in 2/3 of the Mn3–Mn3 pairs at 2.38 Å, all of the Mn1–Mn3 pairs at 2.40 Å and 1/3 of the Mn2–Mn2 pairs at 2.85 Å)", "energy_meV_per_magnetic_atom": -225}, {"order": "spins opposed in 2/3 of the Mn3–Mn3 pairs at 2.38 Å, 2/3 of the Mn1–Mn3 pairs at 2.40 Å and none of the Mn2–Mn2 pairs at 2.85 Å", "energy_meV_per_magnetic_atom": -195}, {"order": "spins opposed in none of the Mn3–Mn3 pairs at 2.38 Å, all of the Mn1–Mn3 pairs at 2.40 Å and none of the Mn2–Mn2 pairs at 2.85 Å", "energy_meV_per_magnetic_atom": -180}, {"order": "parallel spins on Mn1, Mn2 and Mn3 with W opposed (1.6 to 2.6 μB on Mn)", "energy_meV_per_magnetic_atom": 0}]}, "structure": {"cell": {"a": 4.918, "c": 23.913}, "sites": [["Zr", "3a", 0, 0, 0], ["W", "6c", 0, 0, 0.1438], ["Mn", "3b", 0, 0, 0.5], ["Mn", "6c", 0, 0, 0.3374], ["Mn", "18h", 0.1614, 0.8386, 0.246]], "relaxed_in": "r²SCAN", "starting_structure": "a calculated one from the Alexandria database"}, "ground_state": {"method": "r²SCAN", "program": "dft", "energy_above_hull_meV_per_atom": 158}, "notes_on_the_results": {"notes": ["By their coarse meshes of k-points, the list's energies can be several meV off.", "Spins are opposed in 2/3 of the Mn3–Mn3 pairs at 2.38 Å and in all of the Mn1–Mn3 pairs at 2.40 Å.", "This is the lowest state found from 70 collinear starts. The list's distances and energies, per Mn, are from rougher runs with fewer k-points, on one structure close to the final one. With the two compared states relaxed and with the full k-points, this state lies 49 meV per Mn below the state that parallel spins led to. Some spins of a parallel start turned over by themselves, so there is no relaxed parallel state to compare with. The list leaves out further states, from −169 up.", "In its magnetic order, a distortion strains the crystal by up to 0.9% and shifts atoms by up to 0.07 Å, which is averaged out in the structure that is given."]}}